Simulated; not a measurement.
{"formula": "Rb3Sc2PaS6", "space_group": "C2/m", "property": "Bader charges", "method": {"name": "r²SCAN+rVV10, with Bader's analysis of the density", "program": "our DFT code", "known_error": "In our tests on over 100 crystals, our DFT code's and VASP's mean charges of an element differed by 0.01 e in the median, and by about 0.3 e at most, in perchlorates, where our DFT code's match a calculation with all the electrons."}, "notes": ["A Bader charge is not an oxidation state: in a salt it's usually smaller, and in an alloy it also counts how the atoms share the space.", "Our own script averages the atoms' charges, and gives any maximum of the density on a bond between two like atoms of a non-metal or metalloid to those atoms.", "Electrons between the atoms, as in an electride, count as an atom's unless the density has a maximum there.", "The values leave out spin–orbit coupling.", "The remaining notes are on the crystal's structure and ground state.", "Few compounds of Pa have been made, so a missing competing phase is likelier than usual.", "A partly filled 5f shell has several states in r²SCAN, and a calculation can end in one that is up to 0.1 eV per atom above the lowest, with another gap and another ranking of the magnetic orders.", "r²SCAN puts the filled 5f levels of protactinium too high and the empty ones too low, which can close a gap.", "r²SCAN+rVV10 can give a metal moments that are too large, or that the real one lacks, and can choose the wrong order."], "caution": "The crystal's structure or ground state is in some doubt; see the notes after the results.", "values": {"mean_charges_e": {"Rb": 0.78, "Sc": 1.82, "Pa": 2.17, "S": -1.36}, "mean_basin_volumes_Å3": {"Rb": 26.2, "Sc": 10.9, "Pa": 20.5, "S": 30.3}}, "structure": {"cell": {"a": 6.774, "b": 11.733, "c": 7.94, "beta": 106.54}, "sites": [["Rb", "2a", 0, 0, 0], ["Rb", "4g", 0, 0.3349, 0], ["Sc", "4h", 0, 0.1668, 0.5], ["Pa", "2d", 0, 0.5, 0.5], ["S", "4i", 0.2188, 0, 0.6897], ["S", "8j", 0.2357, 0.3278, 0.6903]], "relaxed_in": "r²SCAN+rVV10", "starting_structure": "a calculated one from the Alexandria database"}, "ground_state": {"method": "r²SCAN+rVV10", "program": "our DFT code", "energy_above_hull_meV_per_atom": 29, "magnetic_order": "antiferromagnetic"}, "notes_on_the_results": {"notes": ["The remaining notes are on the crystal's structure and ground state.", "The ground state's moments on protactinium are the spins alone, without the orbital moments that spin–orbit coupling brings. The real moments on protactinium, and their order, may be quite different, or they may vanish."]}, "run_times": {"this_property": ["Our DFT code, r²SCAN+rVV10 single point with Bader charges (24 atoms, 180 k-points, spin-polarised): 3.0 min on 16 vCPUs (Intel Xeon)."]}}